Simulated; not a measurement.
{"property": "migration barrier of a dopant or an impurity", "host": "GaN", "host_structure": "wurtzite", "guest": "In", "defect": "interstitial In", "charge": 3, "unpaired_electrons": 0, "choice_of_charge": "A rough first look in r²SCAN tried the charges +3 and +1. This one was taken as the lowest of those over part of the gap. It needn't be the stable one at a given Fermi level.", "definition": "The highest point of the lowest path that was found on which the guest can travel without end in at least one direction, counted from the defect's lowest form (a form is a relaxed local minimum), at a fixed charge and spin. As for diffusion in equilibrium, the path needn't pass through that form, though a guest that starts there has to get out of it first. The guest may take a host atom's site while that atom stays beside it (within 3.3 Å for the lowest form, unless the path has a lower one, and about 4.7 Å on the way, or 0.3 Å more in the larger cell). It leaves out the energy to form the defect, and any trapping at others.", "method": "Plane-wave PAW DFT in our DFT code, on the host's r²SCAN lattice, with the supercell fixed and all atoms free. Forms were relaxed from many starts and joined by climbing-image elastic bands, in r²SCAN at 420 eV, in 96 sites with one mean-value k-point. The search then went on from its low forms and hops in 300 sites with one mean-value k-point. In all it took 176 relaxations and 128 bands in r²SCAN. r²SCAN's barrier is from single points on the deciding structures, at 520 eV with 2×2×2 k-points. HSE06's adds to each of those the change from r²SCAN to HSE06 in the 96-site cell, where both relaxed the forms and the bands. HSE06 had no search of its own. The barrier has no spin polarisation. Single points at 420 eV, with the searches' k-points, then tested the lowest form and the highest saddle against r²SCAN's triplet and, if that lay under 2.5 eV above, against a start with opposite spins. Warnings about magnetism can come from those. A charged cell has a uniform background, and no correction, which would nearly cancel in a barrier. There is no zero-point, thermal, spin–orbit or added dispersion term.", "known_errors": "Against measured barriers of interstitials, r²SCAN missed 13 in covalent semiconductors, mostly silicon, by 0.11 eV on average (at worst 0.75 too low); 5 of H, Li and He in TiO₂, SnO₂ and In₂O₃ by 0.42 eV on average (at worst 1.15 too low); and 10 loosely measured ones, most in nitrides, by 0.43 eV on average (at worst 1.15 too low). HSE06 did about as well. None was of a halogen or in HfO₂, ZrO₂ or Al₂O₃, and a measured barrier can include trapping or be along a harder direction. The search can miss a lower form or path. A second one, with other random starts and twice the effort, moved 3 of 97 barriers by over 0.1 eV. VASP, on the same structures, came within 0.02 eV of 18 r²SCAN barriers of closed-shell defects in hosts with a gap, on average, and 0.11 at worst.", "doubts": ["Some of these results are doubtful; see the notes after them."], "migration_barrier_eV": {"r2SCAN": 1.01, "HSE06": 1.07}, "r2SCAN_barrier_is_for_travel": "within the (0 0 1) plane", "directions": {"about": "These are r²SCAN's as relaxed, and those by extent count from form A. Directions and planes are in the conventional cell, and stand for their equivalents, which together may span more dimensions than one path does. All but the lowest had a lighter search, and so are upper bounds.", "r2SCAN_barriers_by_extent_of_travel_eV": {"within the (0 0 1) plane": 1.01, "in all three dimensions": 1.47}}, "path": {"about": "Structures and energies here are r²SCAN's as relaxed, before the final single points, and energies count from form A. A letter stands for all of a form's copies by symmetry, and a hop may be taken either way. Up to five of the lowest forms are listed, with those on the path. Other atoms than those named may lie well off their sites.", "forms": {"A": {"r2SCAN_energy_eV": 0.0, "is": "In on a site of Ga, with a displaced Ga atom 2.7 Å from it. Nearest to the guest are 4 N at 2.04 to 2.23 Å."}, "B": {"r2SCAN_energy_eV": 0.05, "is": "In 0.3 Å from a site of Ga, with a displaced Ga atom 2.5 Å from it. Nearest to the guest are 4 N at 2.00 to 2.31 Å."}, "C": {"r2SCAN_energy_eV": 0.09, "is": "In on a site of Ga, with a displaced Ga atom 3.0 Å from it. Nearest to the guest are 4 N at 2.07 to 2.16 Å."}, "D": {"r2SCAN_energy_eV": 0.22, "is": "In 0.3 Å from a site of Ga, with a displaced Ga atom 2.6 Å from it. Nearest to the guest are 4 N at 2.01 to 2.19 Å."}, "E": {"r2SCAN_energy_eV": 0.27, "is": "In between the sites. Nearest to the guest are 1 N at 2.02 Å, 4 N at 2.27 to 2.30 Å and 1 Ga at 2.50 Å."}}, "hops": [{"hop": 1, "between": ["E", "A"], "largest_moves": "Ga by 1.8 Å and In by 1.4 Å", "r2SCAN_energies_along_it_eV": [0.27, 0.73, 1.01, 0.87, 0.5, 0.09, 0.0], "is_the_highest": true}, {"hop": 2, "between": ["E", "E"], "largest_moves": "Ga by 1.0 Å, Ga by 1.0 Å and In by 0.8 Å", "r2SCAN_energies_along_it_eV": [0.27, 0.57, 0.69, 0.56, 0.27]}], "a_sequence_of_hops_that_repeats": [1, 2, 1], "at_the_highest_saddle": "Nearest to the guest are 2 N at 1.99 to 2.04 Å and 1 N at 2.27 Å."}, "r2SCAN_as_relaxed_by_sites_in_the_supercell_eV": {"96": 0.99, "300": 1.01, "96, for the larger cell's form and saddle": 0.99}, "structures": {"about": "The cells are the host's r²SCAN ones. The atoms are those within 4.5 Å of the guest, in Å from it, as r²SCAN relaxed them. The saddle needn't lie beside the lowest form.", "space_group": "P6_3mc (186)", "conventional_cell_ang": [[3.183, 0.0, 0.0], [-1.591, 2.757, 0.0], [0.0, 0.0, 5.183]], "supercell_ang": [[0.0, 0.0, 15.55], [15.915, 0.0, 0.0], [-7.957, 13.783, 0.0]], "lowest_form": ["In 0.00 0.00 0.00", "N 0.19 -0.11 2.03", "N -1.59 0.92 -0.89", "N 1.89 0.76 -0.91", "N 0.29 -2.02 -0.91", "Ga 1.80 -1.04 -1.66", "Ga -1.45 0.84 2.51", "Ga -1.46 2.72 -0.18", "Ga -3.08 -0.10 -0.18", "Ga 1.81 0.83 2.51", "Ga 0.19 -1.99 2.51", "Ga 1.80 2.70 -0.18", "Ga -1.44 -2.91 -0.18", "Ga -1.45 0.84 -2.81", "N 0.22 -0.13 -3.37", "N -1.40 2.64 1.77", "N -2.99 -0.11 1.77", "Ga 1.80 -3.06 -0.05", "Ga 3.55 -0.03 -0.04", "N 1.79 2.62 1.76", "N -1.38 -2.86 1.76", "Ga 1.81 0.99 -2.98", "Ga 0.04 -2.06 -2.98", "N 0.19 3.54 -0.83", "N -2.98 -1.94 -0.83", "N 3.39 -0.11 1.83", "N 1.79 -2.88 1.83", "N 3.32 -1.92 -0.85", "Ga 0.19 3.56 2.42", "Ga -2.99 -1.95 2.42"], "highest_saddle": ["In 0.00 0.00 0.00", "N -0.80 -0.26 1.80", "N 0.99 -1.26 -1.26", "N -0.81 1.69 -1.28", "Ga -1.65 0.14 -1.90", "Ga 2.60 -0.30 -0.61", "N 2.32 -0.28 1.37", "Ga 0.85 -1.29 2.25", "Ga 0.90 2.62 -0.58", "Ga -0.85 1.66 2.21", "N 0.76 2.45 1.37", "N 2.39 1.56 -1.21", "N -2.61 -1.28 -1.35", "Ga 0.82 -3.07 -0.55", "N 0.78 -3.03 1.41", "Ga -2.45 -1.22 2.10", "Ga 0.83 -1.21 -3.19", "Ga 2.38 1.57 2.05", "Ga -2.44 2.58 -0.50", "N -2.40 2.49 1.42", "N -0.89 -0.23 -3.67", "Ga -2.39 -3.07 -0.56", "Ga -0.74 1.81 -3.44", "N -2.40 -3.02 1.38", "Ga -4.11 -0.30 -0.52", "N -0.79 -3.94 -1.21", "N -4.00 -0.28 1.40", "Ga 2.42 1.57 -3.18", "N 0.81 -1.21 4.13", "N -3.93 1.53 -1.22", "N 4.08 -1.23 -1.24", "N -0.81 1.60 4.10", "N 2.38 -0.26 -3.80"]}, "notes_on_the_results": {"doubts": ["In r²SCAN a form with the displaced host atom further from the guest, or the host further rearranged, lies up to 0.3 eV below the lowest compact form. It isn't the zero here, so the barrier may be too low by that much, or the defect may break up before it travels."]}, "warnings_in_any_run_including_those_set_aside": {"cutoff_below_recommended": "The cutoff of 420 eV is below the recommended 500 eV.", "neb_end_point": "The last end point is at least 0.170 eV higher than another geometry on the same side of the energy maximum, so the barrier from this end point is underestimated.", "barrier_in_doubt": "The path is highest at an end point, so it has no barrier, to the accuracy of force_tolerance.", "lost_moment": "An atom or the cell lost its initial magnetic moment."}, "run_times": ["a first look at one charge, with several r²SCAN relaxations side by side, in our DFT code (97 atoms): 164 s on 16 vCPUs (AMD EPYC).", "a stretch of the search, which is many r²SCAN relaxations and elastic bands, in our DFT code, 6 runs (97 to 301 atoms): 1,927 to 6,448 s each on 16 vCPUs (AMD EPYC).", "r²SCAN single point, in our DFT code, 2 runs (97 atoms): 24 to 25 s each on 16 vCPUs (AMD EPYC, Intel Xeon).", "r²SCAN single point, at the higher cutoff and on the finer mesh, in our DFT code, 4 runs (301 atoms): 470 to 588 s each on 16 vCPUs (AMD EPYC).", "relaxations in r²SCAN and then in HSE06, in our DFT code, 3 runs (97 atoms): 82 to 99 s each on 16 vCPUs (AMD EPYC).", "elastic bands in r²SCAN and then in HSE06, with their ends' relaxations, in our DFT code (97 atoms): 314 s on 16 vCPUs (AMD EPYC).", "HSE06 single point, in our DFT code (97 atoms): 70 s on 16 vCPUs (AMD EPYC).", "r²SCAN single points that test a closed shell against spin-polarised states, in our DFT code, 3 runs (97 to 301 atoms): 57 to 538 s each on 16 vCPUs (AMD EPYC, Intel Xeon)."]}